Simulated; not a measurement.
{"formula": "LaSnSb", "space_group": "Cmcm", "property": "Bader charges", "method": {"name": "r²SCAN+rVV10, with Bader's analysis of the density", "program": "our DFT code", "known_error": "In our tests on over 100 crystals, our DFT code's and VASP's mean charges of an element differed by 0.01 e in the median, and by about 0.3 e at most, in perchlorates, where our DFT code's match a calculation with all the electrons."}, "notes": ["A Bader charge is not an oxidation state: in a salt it's usually smaller, and in an alloy it also counts how the atoms share the space.", "Our own script averages the atoms' charges, and gives any maximum of the density on a bond between two like atoms of a non-metal or metalloid to those atoms.", "Electrons between the atoms, as in an electride, count as an atom's unless the density has a maximum there.", "The values leave out spin–orbit coupling."], "structure": {"cell": {"a": 4.563, "b": 17.303, "c": 4.415}, "sites": [["La", "4c", 0, 0.1013, 0.25], ["Sn", "4c", 0, 0.7492, 0.25], ["Sb", "4c", 0, 0.4343, 0.25]], "relaxed_in": "r²SCAN+rVV10", "starting_structure": "a calculated one from the Alexandria database"}, "values": {"mean_charges_e": {"La": 1.37, "Sn": -0.49, "Sb": -0.88}, "mean_basin_volumes_Å3": {"La": 23.4, "Sn": 30.6, "Sb": 33.2}}, "ground_state": {"method": "r²SCAN+rVV10", "program": "our DFT code", "energy_above_hull_meV_per_atom": 130, "magnetic_order": "none"}, "run_times": {"this_property": ["Our DFT code, r²SCAN+rVV10 single point with Bader charges (6 atoms, 512 k-points): 27 s on 4 vCPUs (AMD EPYC)."]}}